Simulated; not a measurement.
{"formula": "Cd2SiO4", "space_group": "Fddd", "property": "the bulk modulus, at the volume where the RPA's energy is least", "method": {"name": "the RPA on the bulk modulus, starting from the crystal as relaxed in r²SCAN", "program": "VASP 6.6.1; our DFT code", "by_quantity": ["bulk modulus: RPA; Reuss's bound; only a stand-in for this quantity"], "in_general": "Exact exchange plus correlation in the random-phase approximation (RPA), on r²SCAN's orbitals (usually PBEsol's with Na), at five volumes, without vibrations. The ground state's method gives the curve's shape. Against measurements listed by Goldzak et al. (2022) and Levämäki et al. (2014), it missed on average by 2% for seven simple insulators, 4% for ten nonmagnetic transition metals and 7% for five soft metals. r²SCAN missed by 3, 8 and 6%. VASP gives the exchange and correlation energies, or our DFT code for a soft metal, and the other repeats them only in a separate check. Our own scripts choose the cells, combine and extrapolate the runs, and fit the curve.", "caveats": ["The error is judged from the energies' scatter and their changes with the settings, and from the error of the volume, on which a modulus depends steeply. It leaves out the RPA's own error."]}, "notes": ["VASP calculated the energy by the RPA, with exact exchange, on r²SCAN's orbitals, at 10.24, 11.32, 12.51, 13.83 and 15.28 Å³ per atom. The cell's shape changes as it does under a slight pressure in r²SCAN. At each volume, r²SCAN relaxed the atoms.", "The exact exchange has a correction for the frozen outer core of Si, from separate runs with and without those shells in the valence.", "The error is judged from the energies' scatter and their changes with the settings, and from the error of the volume, on which a modulus depends steeply. It leaves out the RPA's own error. The calculations went as far as 27 k-points, with reduced cutoffs on the finest mesh."], "values": {"bulk_modulus_by_the_RPA_in_GPa": "122 (Reuss's bound; only a stand-in for this quantity)"}, "structure": {"origin_choice": 2, "cell": {"a": 6.013, "b": 9.815, "c": 11.871}, "sites": [["Cd", "16f", 0.125, 0.4407, 0.125], ["Si", "8a", 0.125, 0.125, 0.125], ["O", "32h", 0.0306, 0.2709, 0.4488]], "relaxed_in": "r²SCAN", "starting_structure": "a calculated one from the Materials Project"}, "notes_on_the_results": {"notes": ["Bulk modulus by the RPA: 122 ± 9 GPa, at zero pressure and without vibrations. That is at 12.45 Å³ per atom, where its energy is least.", "From the same cells r²SCAN gives 122 GPa, at its own 12.51 Å³ per atom.", "Both methods' values here are for a cell whose shape is free, which is Reuss's bound. This crystal yields unevenly, so in r²SCAN Hill's mean, which a ground state's stiffness gives, is about 6% higher. That difference comes from the definition, and not from the method.", "At those volumes the RPA's energy lies 215, 45, 0, 44 and 152 meV per atom above the lowest of them, and r²SCAN's figures are 230, 53, 0, 43 and 148.", "r²SCAN's curve is scaled and tilted to fit the RPA's energies, which scatter about it by 1.1 meV per atom. The symmetry is kept, so nothing here tests whether the crystal is stable."], "on_the_method": {"uncertainty_of_the_calculation": {"bulk modulus": "8 GPa"}}}, "run_times": {"this_calculation": ["Our DFT code, r²SCAN relaxation in a fixed cell, 8 runs (14 atoms, 245 k-points): from 7 s (1 step) to 28 s (6 steps) on 16 vCPUs, summing to 1.7 min."]}}